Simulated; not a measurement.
{"formula": "Ba2Mo3As3", "space_group": "P-6m2", "property": "vacancy", "of": {"defect": "Ba vacancy", "site": ["Ba", "1a", 0, 0, 0], "charge": 0}, "method": {"name": "r²SCAN supercell, relaxed in a fixed cell", "program": "dft", "known_error": "In 25 pure metals the vacancy's energy was 0.3 eV from the measured one on average and up to 1.1 eV off; no alloy or metallic compound was checked, and of magnetic compounds only two oxides, whose O vacancies were 0.3 and 0.9 eV too high."}, "notes": ["It is in a supercell of 48 atoms that repeats every 10.0 Å.", "In the compound the chemical potential of Ba is at most its element's, and wherever it is lower, the vacancy costs less by as much.", "An element's sites are numbered in the order in which the structure lists them."], "caution": "Some of these results are doubtful; see the notes after them.", "values": {"formation_energy_with_its_atom_put_in_its_element_eV": 2.46, "the_same_with_no_atom_moved_eV": 2.8, "element_as": "bcc Ba (space group Im-3m)", "change_of_net_moment_muB": 0.0}, "structure": {"cell": {"a": 9.979, "c": 4.508}, "sites": [["Ba", "1a", 0, 0, 0], ["Ba", "3k", 0.2051, 0.7949, 0.5], ["Mo", "3j", 0.7571, 0.2429, 0], ["Mo", "3k", 0.5783, 0.4217, 0.5], ["As", "3j", 0.4877, 0.5123, 0], ["As", "3k", 0.8476, 0.1524, 0.5]], "relaxed_in": "r²SCAN", "starting_structure": "a guess, made by putting other elements into another crystal's structure, and relaxing or resizing it with learned potentials"}, "ground_state": {"method": "r²SCAN", "program": "dft", "energy_above_hull_meV_per_atom": 0, "magnetic_order": "none"}, "notes_on_the_results": {"notes": ["Of the sites that DFT relaxed, the cheapest is Ba1. The energy with no atom moved is rough, since it adds the gain by relaxing as found on the relaxation's coarser k-points.", "Relaxing moves the nearest atoms: 6 As by 0.06 Å outwards.", "The defect shifts the Fermi level of so small a cell, so the energy can lie 0.5 eV above a lone defect's.", "The final run's finer k-points lowered the vacancy's energy by 0.11 eV, which is included. A learned potential (PET-OMat) gave DFT its first guesses, and found no other low minimum by pushing the atoms around this vacancy. Also relaxed: Ba2, 0.12 eV higher (its largest move is Ba's 0.22 Å)."]}, "run_times": {"this_property": ["The learned potential PET-OMat, relaxations of a supercell with a vacancy (47 atoms, 2 defect positions): 36 s on 16 vCPUs (AMD EPYC).", "r²SCAN relaxation in a fixed cell, 3 runs (18 k-points): from 32 s (47 atoms, 5 steps) to 45 s (47 atoms, 6 steps) on 16 vCPUs, summing to 1.8 min.", "r²SCAN single point, 8 runs: from 25 s (47 atoms, 18 k-points, spin-polarised) to 2.8 min (47 atoms, 180 k-points) on 16 vCPUs, summing to 8.1 min.", "r²SCAN single point, 2 runs: 13 s (16 atoms, 54 k-points) and 90 s (47 atoms, 18 k-points) on 4 vCPUs (Intel Xeon).", "Together these used 2.9 vCPU-hours.", "Its runs, timed or not, include those on the perfect crystal, but not any shared ones behind its element's energy."]}}